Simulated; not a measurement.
{"formula": "CaZn11Si", "space_group": "C2/m", "property": "electric field gradients and quadrupole couplings", "method": {"name": "r²SCAN", "program": "dft", "known_error": "In our tests on 74 crystals, 83 quadrupole couplings of various elements lay typically 10% from the measured ones, and within 25% four times in five, though small ones can be far off."}, "notes": ["The gradients are for atoms at rest. Vzz is the tensor's principal value of largest size. A coupling is the size of eQVzz/h, for the isotope's tabulated quadrupole moment Q (Stone, IAEA, INDC(NDS)-0833, 2021). A site's number counts its element's sites in the structure's order."], "caution": "Some of these results are doubtful; see the notes after them.", "structure": {"cell": {"a": 5.195, "b": 12.423, "c": 6.713, "beta": 112.51}, "sites": [["Ca", "2a", 0, 0, 0], ["Zn", "2c", 0, 0, 0.5], ["Zn", "4e", 0.25, 0.25, 0], ["Zn", "8j", 0.1113, 0.3895, 0.2203], ["Zn", "8j", 0.1669, 0.1783, 0.3549], ["Si", "2d", 0, 0.5, 0.5]], "relaxed_in": "r²SCAN", "starting_structure": "a calculated one from the Alexandria database"}, "values": {"sites": {"Ca": {"Vzz_1e21_V_per_m2": 0.9, "asymmetry": 0.22, "isotope": "43Ca", "quadrupole_coupling_size_MHz": 0.893, "highest_NQR_line_MHz": 0.19}, "Zn1": {"Vzz_1e21_V_per_m2": -1.48, "asymmetry": 0.91, "Vzz_axis": "at 43° to its shortest bond (to Zn)", "isotope": "67Zn", "quadrupole_coupling_size_MHz": 4.37, "highest_NQR_line_MHz": 1.17}, "Zn2": {"Vzz_1e21_V_per_m2": -0.71, "asymmetry": 0.89, "Vzz_axis": "at 51° to its shortest bond (to Zn)", "isotope": "67Zn", "quadrupole_coupling_size_MHz": 2.08, "highest_NQR_line_MHz": 0.56}, "Zn3": {"Vzz_1e21_V_per_m2": 1.53, "asymmetry": 0.66, "Vzz_axis": "at 78° to its shortest bond (to Zn)", "isotope": "67Zn", "quadrupole_coupling_size_MHz": 4.51, "highest_NQR_line_MHz": 1.26}, "Zn4": {"Vzz_1e21_V_per_m2": -3.6, "asymmetry": 0.81, "Vzz_axis": "towards a neighbouring Zn", "isotope": "67Zn", "quadrupole_coupling_size_MHz": 10.6, "highest_NQR_line_MHz": 2.9}, "Si": {"Vzz_1e21_V_per_m2": -1.24, "asymmetry": 0.41}}}, "ground_state": {"method": "r²SCAN", "program": "dft", "energy_above_hull_meV_per_atom": 102, "magnetic_order": "none"}, "notes_on_the_results": {"notes": ["At Zn1, a coarser mesh of k-points changes the gradient by 6%.", "At Zn2, a coarser mesh of k-points changes the gradient by 9%.", "At Ca and Si, a coarser mesh of k-points may change the gradient by up to a quarter, or by 0.04 × 10²¹ V/m² where it is small.", "Where the asymmetry is near 1, Vzz's sign and axis say little."]}, "run_times": {"this_property": ["r²SCAN single point with electric field gradients, 2 runs (13 atoms): 15 s (450 k-points) and 25 s (900 k-points) on 16 vCPUs (AMD EPYC)."]}}